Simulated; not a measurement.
{"formula": "RbBaScSi3O9", "space_group": "P2_1/c", "property": "point defect", "of": {"defect": "Rb on Ba's site"}, "method": {"name": "HSE06 supercell at one k-point, with the atoms held where r²SCAN left them after a search in PBEsol, and corrected for its size", "program": "VASP 6.6.1, with our DFT code for the band gap and the permittivities, and pydefect 0.10.1 for the correction", "known_error": "This sort of defect wasn't checked systematically, but donors' levels deeper than 0.1 eV were 0.3 eV from measured ones on average, and anion vacancies' 0.5 eV; it binds localised holes less deeply than our study in r²SCAN, by up to 2 eV in the widest gaps."}, "notes": ["Charges from +1 to −1 were calculated, in a supercell of 120 atoms whose images lie 12.4 Å apart. There, at one mean-value k-point, away from Γ, VASP relaxed ten defect structures with PBEsol, and then, with r²SCAN, the best at each charge that the defect held. A relaxation stops, often at its first step in the second functional, once it is predicted to gain under 4 meV more in the first or 8 meV in the second, and that gain is counted. One that runs out of steps may have up to 50 meV left. The size correction (after Kumagai and Oba) uses a static permittivity of 8.5 to 10.1 by axis.", "Only the nearest neighbours are listed, so longer bonds may be left out.", "The remaining notes are on the crystal's structure and ground state.", "The gap in r²SCAN is typically 20 to 30% too narrow, by our tests."], "caution": "Some of these results are doubtful; see the notes after them.", "values": {"host_band_gap_eV": 6.5, "stable_charges": [0, -1], "further_charges_may_be_stable": true, "transition_levels": [{"charges": "0/-1", "above_valence_band_eV": 0.75, "below_conduction_band_eV": 5.75}]}, "structure": {"cell": {"a": 6.97, "b": 10.226, "c": 13.758, "beta": 120.36}, "sites": [["Rb", "4e", 0.1648, 0.0537, 0.4207], ["Ba", "4e", 0.1711, 0.0588, 0.9122], ["Sc", "4e", 0.4777, 0.5039, 0.7343], ["Si", "4e", 0.1155, 0.2482, 0.6229], ["Si", "4e", 0.2503, 0.7465, 0.816], ["Si", "4e", 0.3698, 0.7357, 0.058], ["O", "4e", 0.0092, 0.2478, 0.2067], ["O", "4e", 0.0998, 0.7149, 0.0048], ["O", "4e", 0.1939, 0.1072, 0.1107], ["O", "4e", 0.2408, 0.6297, 0.7364], ["O", "4e", 0.2793, 0.1275, 0.6536], ["O", "4e", 0.3014, 0.6069, 0.295], ["O", "4e", 0.4097, 0.706, 0.9498], ["O", "4e", 0.44, 0.6132, 0.5899], ["O", "4e", 0.4945, 0.1252, 0.352]], "relaxed_in": "r²SCAN", "starting_structure": "a measured one from the Crystallography Open Database"}, "ground_state": {"method": "r²SCAN", "program": "our DFT code", "energy_above_hull_meV_per_atom": 0, "magnetic_order": "none"}, "notes_on_the_results": {"notes": ["VASP then ran HSE06 on two of the defect's structures and on the perfect cell, with the atoms held. Those are the states that were stable in r²SCAN or might become so, and the hybrid hasn't tested any other charge. The valence-band top is the perfect cell's highest level, moved by r²SCAN's step from its k-point to the true top, and the gap of 6.5 eV is HSE06's by our DFT code.", "As the Fermi level rises through the gap, the defect's charge goes from 0 to −1. (0/−1) lies 0.75 eV above the valence-band top and 5.75 eV below the conduction-band bottom. No positive state was found to be stable in the gap (but no starting structure put a second hole into the first one's distortion).", "Counting from the valence-band top, the study from r²SCAN's energies, in the same gap, has (0/−1) at 1.53 eV. That study's energy at a charge of 0 isn't plain r²SCAN's, whose self-interaction tends to spread a carrier. The trapped hole's energy is taken from its orbital, as calculated in the same structure without that carrier.", "At a charge of −1, it has 7 O at 2.75 to 3.30 Å, where Ba had 7 O at 2.65 to 3.16 Å. At a charge of 0, with one unpaired electron and 88% of the atoms' spin on two O, it has 8 O at 2.84 to 3.40 Å, where Ba had 8 O at 2.65 to 3.46 Å.", "With self-interaction taken out, the study in r²SCAN traps a hole 1.53 eV from the valence-band top, at a charge of 0. Methods can differ by half an eV or more on such a carrier, even on one structure.", "HSE06 often makes so wide a gap too narrow, by a few tenths of an eV or, in the widest, by over 2 eV, so levels may lie further from one edge or both than is given, and one just inside the true gap may be missed."]}, "run_times": {"this_property": ["Our DFT code, r²SCAN single point (60 atoms, 12 k-points): 15 s on 16 vCPUs (Intel Xeon).", "Our DFT code, HSE06 single point with band energies (60 atoms, 8 k-points, bands at 1 k-point): 5.2 min on 32 vCPUs (Intel Xeon).", "Our DFT code, r²SCAN single point with band energies (60 atoms, 36 k-points, bands at 4 k-points): 16 s on 16 vCPUs (AMD EPYC).", "Our DFT code, r²SCAN DFPT Γ-point phonons, permittivity and Born charges with their ground state (60 atoms, 12 k-points, further k-points of its own for the field's response): 4.9 min on 16 vCPUs (Intel Xeon).", "pydefect, finite-size charge corrections, 22 runs: 2 to 3 s each on 4 vCPUs, summing to 48 s.", "Its runs, timed or not, include those on the perfect crystal, and the semilocal search for the defect's structures."]}}